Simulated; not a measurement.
{"series": "Ions by the loss of O from WO2Hₙ, in the gas", "what_changes": "the number of H ligands, n", "about": "These values are gathered from the members' own records, and the series may have further members that aren't given here. A pair of members is compared in the methods that have both. The methods disagree on it if two put it in opposite orders, each by more than any stated margin, and it's otherwise too close to tell if one is within that margin. Signs are counted likewise. A percentage is null where the mean size is within the margin. Agreement between methods doesn't show that they're right.", "quantities": [{"quantity": "the threshold at 0 K of dissociative attachment, with the electron on what is lost, in eV", "methods_and_checks": ["A threshold is the least energy that an electron has to bring for the parts at rest, with no barrier or resonance calculated, and a negative one means that the step gives out energy. Single points in PySCF, in a triple-zeta basis with diffuse functions (quadruple zeta for CCSD(T)), on ωB97X-D3(BJ) structures, with a shared spin–orbit shift and, unless the value is vertical, zero-point energy. A member may never have been made. Each ion has the lowest form that any start reached. Other isomers weren't searched for, and may lie lower. Thresholds of attachment aren't checked against measurements."], "members": [{"member": "e⁻ + WO2 → WO + O⁻", "note": "The methods disagree on the spin of WO: the singlet is lower in r²SCAN-D4, by up to 0.03 eV. The relaxed WO is taken as the triplet in every method. In ωB97M-V, WO2 is a mixture of spins (⟨S²⟩ is 0.44, against 0.00 for a pure singlet), and no energy is corrected for that.", "ωB97M-V": 5.09, "PBE0-D3(BJ)": 5.38, "r²SCAN-D4": 5.84, "B2GP-PLYP-D3(BJ)": 5.51, "CCSD(T)": 5.32}, {"member": "e⁻ + WO2H → W(O)H + O⁻", "ωB97M-V": 5.75, "PBE0-D3(BJ)": 5.8, "r²SCAN-D4": 6.08, "B2GP-PLYP-D3(BJ)": 6.2, "CCSD(T)": 5.98}, {"member": "e⁻ + WO2H2 → W(O)H2 + O⁻", "ωB97M-V": 5.84, "PBE0-D3(BJ)": 5.93, "r²SCAN-D4": 6.2, "B2GP-PLYP-D3(BJ)": 6.33, "CCSD(T)": 6.13}], "agreement": {"margin": 0.05, "all methods": {"on_each_member's_sign": {"agree": 3, "disagree": 0}, "on_each_pair's_order": {"agree": 3, "disagree": 0}}, "PBE0-D3(BJ) against ωB97M-V": {"on_each_member's_sign": {"agree": 3, "disagree": 0}, "on_each_pair's_order": {"agree": 3, "disagree": 0}, "mean_difference": 0.143, "mean_absolute_difference_as_percent_of_the_mean_size": 2.6, "mean_absolute_difference_in_changes_between_members_as_percent_of_their_mean_size": 32.0}, "r²SCAN-D4 against ωB97M-V": {"on_each_member's_sign": {"agree": 3, "disagree": 0}, "on_each_pair's_order": {"agree": 3, "disagree": 0}, "mean_difference": 0.48, "mean_absolute_difference_as_percent_of_the_mean_size": 8.6, "mean_absolute_difference_in_changes_between_members_as_percent_of_their_mean_size": 56.0}, "B2GP-PLYP-D3(BJ) against ωB97M-V": {"on_each_member's_sign": {"agree": 3, "disagree": 0}, "on_each_pair's_order": {"agree": 3, "disagree": 0}, "mean_difference": 0.453, "mean_absolute_difference_as_percent_of_the_mean_size": 8.2, "mean_absolute_difference_in_changes_between_members_as_percent_of_their_mean_size": 9.3}, "CCSD(T) against ωB97M-V": {"on_each_member's_sign": {"agree": 3, "disagree": 0}, "on_each_pair's_order": {"agree": 3, "disagree": 0}, "mean_difference": 0.25, "mean_absolute_difference_as_percent_of_the_mean_size": 4.5, "mean_absolute_difference_in_changes_between_members_as_percent_of_their_mean_size": 8.0}}}, {"quantity": "the threshold at 0 K of dissociative ionisation, in eV", "methods_and_checks": ["A threshold is the least energy that an electron has to bring for the parts at rest, with no barrier or resonance calculated, and a negative one means that the step gives out energy. Single points in PySCF, in a triple-zeta basis with diffuse functions (quadruple zeta for CCSD(T)), on ωB97X-D3(BJ) structures, with a shared spin–orbit shift and, unless the value is vertical, zero-point energy. A member may never have been made. Each ion has the lowest form that any start reached. Other isomers weren't searched for, and may lie lower. The check that follows covers only the members that are marked as within it. On 16 measured thresholds of dissociative ionisation (of halomethanes, three hydrides and three carbonyls), ωB97M-V is off by a mean of 0.25 eV (2.1%), which passes the limit of 3% that was set beforehand, as do its trends."], "members": [{"member": "e⁻ + WO2 → WO⁺ + O + 2 e⁻", "note": "CCSD(T) is unsure, since its triples move it by 0.71 eV for this value. In ωB97M-V, WO2 is a mixture of spins (⟨S²⟩ is 0.44, against 0.00 for a pure singlet), and no energy is corrected for that.", "ωB97M-V": 14.63, "PBE0-D3(BJ)": 14.49, "r²SCAN-D4": 14.91, "B2GP-PLYP-D3(BJ)": 14.77, "CCSD(T)": 14.68}, {"member": "e⁻ + WO2H → W(O)H⁺ + O + 2 e⁻", "ωB97M-V": 15.15, "PBE0-D3(BJ)": 15.1, "r²SCAN-D4": 15.5, "B2GP-PLYP-D3(BJ)": 15.32, "CCSD(T)": 15.19}, {"member": "e⁻ + WO2H2 → W(O)H2⁺ + O + 2 e⁻", "ωB97M-V": 15.74, "PBE0-D3(BJ)": 15.7, "r²SCAN-D4": 16.03, "B2GP-PLYP-D3(BJ)": 15.93, "CCSD(T)": 15.83}], "agreement": {"margin": 0.05, "all methods": {"on_each_member's_sign": {"agree": 3, "disagree": 0}, "on_each_pair's_order": {"agree": 3, "disagree": 0}}, "PBE0-D3(BJ) against ωB97M-V": {"on_each_member's_sign": {"agree": 3, "disagree": 0}, "on_each_pair's_order": {"agree": 3, "disagree": 0}, "mean_difference": -0.0767, "mean_absolute_difference_as_percent_of_the_mean_size": 0.5, "mean_absolute_difference_in_changes_between_members_as_percent_of_their_mean_size": 9.0}, "r²SCAN-D4 against ωB97M-V": {"on_each_member's_sign": {"agree": 3, "disagree": 0}, "on_each_pair's_order": {"agree": 3, "disagree": 0}, "mean_difference": 0.307, "mean_absolute_difference_as_percent_of_the_mean_size": 2.0, "mean_absolute_difference_in_changes_between_members_as_percent_of_their_mean_size": 6.3}, "B2GP-PLYP-D3(BJ) against ωB97M-V": {"on_each_member's_sign": {"agree": 3, "disagree": 0}, "on_each_pair's_order": {"agree": 3, "disagree": 0}, "mean_difference": 0.167, "mean_absolute_difference_as_percent_of_the_mean_size": 1.1, "mean_absolute_difference_in_changes_between_members_as_percent_of_their_mean_size": 4.5}, "CCSD(T) against ωB97M-V": {"on_each_member's_sign": {"agree": 3, "disagree": 0}, "on_each_pair's_order": {"agree": 3, "disagree": 0}, "mean_difference": 0.06, "mean_absolute_difference_as_percent_of_the_mean_size": 0.4, "mean_absolute_difference_in_changes_between_members_as_percent_of_their_mean_size": 4.5}}}, {"quantity": "the threshold at 0 K of dissociative attachment, with the electron on what remains, in eV", "methods_and_checks": ["A threshold is the least energy that an electron has to bring for the parts at rest, with no barrier or resonance calculated, and a negative one means that the step gives out energy. Single points in PySCF, in a triple-zeta basis with diffuse functions (quadruple zeta for CCSD(T)), on ωB97X-D3(BJ) structures, with a shared spin–orbit shift and, unless the value is vertical, zero-point energy. A member may never have been made. Each ion has the lowest form that any start reached. Other isomers weren't searched for, and may lie lower. Thresholds of attachment aren't checked against measurements."], "members": [{"member": "e⁻ + WO2 → WO⁻ + O", "note": "In ωB97M-V, WO2 is a mixture of spins (⟨S²⟩ is 0.44, against 0.00 for a pure singlet), and no energy is corrected for that.", "ωB97M-V": 5.57, "PBE0-D3(BJ)": 5.7, "r²SCAN-D4": 6.16, "B2GP-PLYP-D3(BJ)": 6.05, "CCSD(T)": 5.78}, {"member": "e⁻ + WO2H → W(O)H⁻ + O", "note": "In the reference determinant of B2GP-PLYP-D3(BJ), W(O)H⁻ is a mixture of spins (⟨S²⟩ is 2.16, against 2.00 for a pure triplet), which makes B2GP-PLYP-D3(BJ) less sure.", "ωB97M-V": 5.74, "PBE0-D3(BJ)": 5.87, "r²SCAN-D4": 6.3, "B2GP-PLYP-D3(BJ)": 6.19, "CCSD(T)": 5.86}, {"member": "e⁻ + WO2H2 → W(O)H2⁻ + O", "note": "The quartet of W(O)H2⁻ lies too close to its doublet to be sure of its spin.", "ωB97M-V": 5.98, "PBE0-D3(BJ)": 6.08, "r²SCAN-D4": 6.42, "B2GP-PLYP-D3(BJ)": 6.41, "CCSD(T)": 6.13}], "agreement": {"margin": 0.05, "all methods": {"on_each_member's_sign": {"agree": 3, "disagree": 0}, "on_each_pair's_order": {"agree": 3, "disagree": 0}}, "PBE0-D3(BJ) against ωB97M-V": {"on_each_member's_sign": {"agree": 3, "disagree": 0}, "on_each_pair's_order": {"agree": 3, "disagree": 0}, "mean_difference": 0.12, "mean_absolute_difference_as_percent_of_the_mean_size": 2.1, "mean_absolute_difference_in_changes_between_members_as_percent_of_their_mean_size": 7.3}, "r²SCAN-D4 against ωB97M-V": {"on_each_member's_sign": {"agree": 3, "disagree": 0}, "on_each_pair's_order": {"agree": 3, "disagree": 0}, "mean_difference": 0.53, "mean_absolute_difference_as_percent_of_the_mean_size": 9.2, "mean_absolute_difference_in_changes_between_members_as_percent_of_their_mean_size": 36.6}, "B2GP-PLYP-D3(BJ) against ωB97M-V": {"on_each_member's_sign": {"agree": 3, "disagree": 0}, "on_each_pair's_order": {"agree": 3, "disagree": 0}, "mean_difference": 0.453, "mean_absolute_difference_as_percent_of_the_mean_size": 7.9, "mean_absolute_difference_in_changes_between_members_as_percent_of_their_mean_size": 12.2}, "CCSD(T) against ωB97M-V": {"on_each_member's_sign": {"agree": 3, "disagree": 0}, "on_each_pair's_order": {"agree": 3, "disagree": 0}, "mean_difference": 0.16, "mean_absolute_difference_as_percent_of_the_mean_size": 2.8, "mean_absolute_difference_in_changes_between_members_as_percent_of_their_mean_size": 22.0}}}]}